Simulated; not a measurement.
{"material": "amorphous Fe₆₀Ni₂₁Zr₁₉", "nominal_atomic_percent": {"Fe": 60.0, "Ni": 21.0, "Zr": 19.0}, "how_its_cells_were_made": "The learned potential PET-OMat-S 1.0 cooled 4 melts of about 100 atoms (starting temperature 1700 to 1900 K) at 13 to 15 K/ps, with its pressure corrected to DFT's, to 45% of their starting temperature, and then to 300 K in a few ps. VASP, in r²SCAN at one k-point, with collinear spin from a ferromagnetic start, then relaxed each glass's atoms and volume at 0 K. So fast a quench leaves more disorder than a real glass has, and the composition may really crystallise or unmix.", "cell": "Number 3 of 4. One cell's values scatter about the glass's.", "atoms_in_the_cell": {"Fe": 60, "Ni": 21, "Zr": 19}, "structure": {"method": "A learned potential's quench, relaxed in r²SCAN by VASP.", "cubic_cell_side_angstrom": 11.084, "positions_angstrom": {"Fe": [[2.82, 3.68, 2.29], [8.78, 3.0, 10.03], [9.86, 8.18, 3.03], [1.91, 4.35, 6.15], [0.0, 2.26, 10.36], [1.37, 10.5, 5.26], [10.94, 1.8, 5.56], [0.64, 9.84, 2.87], [10.71, 6.0, 4.09], [7.59, 9.59, 3.36], [10.57, 6.97, 8.48], [9.08, 8.65, 10.23], [1.0, 6.55, 6.49], [8.05, 5.75, 2.6], [1.23, 3.47, 4.07], [2.22, 7.87, 8.56], [6.6, 3.49, 5.65], [0.92, 5.03, 2.04], [0.55, 0.21, 0.83], [6.55, 3.73, 9.92], [0.86, 3.02, 7.94], [10.91, 8.76, 0.7], [8.38, 5.09, 5.04], [0.64, 6.47, 10.67], [1.59, 1.07, 9.19], [1.64, 5.45, 8.5], [8.82, 0.43, 6.99], [8.06, 8.06, 1.35], [7.23, 1.95, 8.08], [6.7, 3.72, 3.22], [2.65, 1.31, 0.43], [10.14, 6.38, 1.6], [7.74, 3.68, 1.03], [4.1, 6.94, 9.85], [0.68, 8.13, 4.65], [2.65, 9.82, 1.42], [6.21, 5.97, 8.91], [0.1, 0.16, 7.47], [6.95, 1.44, 10.59], [9.42, 10.4, 1.89], [9.46, 9.34, 7.92], [2.8, 9.13, 3.76], [8.86, 0.99, 4.06], [8.7, 2.59, 5.81], [10.64, 4.4, 6.09], [1.27, 7.52, 2.19], [6.86, 6.47, 6.47], [6.0, 5.71, 4.39], [11.01, 0.98, 3.28], [5.61, 3.91, 7.7], [4.91, 8.68, 0.4], [0.49, 8.83, 7.02], [0.5, 9.5, 9.45], [2.45, 10.24, 7.73], [7.96, 7.44, 4.38], [3.85, 7.63, 2.2], [4.8, 10.28, 7.13], [4.31, 9.37, 9.3], [5.56, 8.02, 7.87], [3.24, 3.48, 7.96]], "Ni": [[7.52, 8.94, 6.37], [7.26, 10.13, 0.46], [8.09, 7.45, 8.27], [5.01, 1.77, 6.59], [9.6, 1.77, 1.15], [6.15, 7.54, 2.67], [6.69, 7.91, 10.24], [2.36, 8.03, 11.04], [4.94, 0.08, 0.2], [4.56, 5.21, 2.68], [5.11, 1.62, 3.8], [10.29, 4.14, 0.59], [3.94, 10.83, 5.07], [0.78, 2.58, 1.67], [2.79, 8.46, 6.11], [4.33, 4.56, 9.79], [2.57, 10.38, 10.28], [10.62, 4.52, 9.25], [9.58, 7.19, 6.22], [9.8, 2.36, 8.0], [3.02, 5.81, 0.85]], "Zr": [[6.7, 0.29, 5.39], [4.91, 2.79, 1.07], [2.0, 3.8, 10.6], [4.11, 3.66, 4.85], [3.98, 6.06, 7.07], [9.68, 3.51, 3.23], [5.09, 10.22, 2.6], [8.4, 4.66, 7.73], [2.57, 1.01, 3.11], [8.67, 5.95, 10.52], [9.77, 9.93, 5.1], [7.28, 1.18, 2.14], [2.44, 1.51, 6.39], [9.51, 0.24, 9.97], [2.57, 6.21, 4.12], [4.44, 1.39, 9.14], [6.93, 10.18, 8.83], [5.22, 8.28, 5.04], [5.85, 5.84, 0.67]]}}, "density": {"method": "The volume that VASP's r²SCAN gave after the learned potential's quench.", "known_error": "Against 31 measured amorphous metals it was 3% high on average, and its root-mean-square error in a change was 9%.", "g_per_cm3": 7.7}}